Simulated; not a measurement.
{"formula": "C15H8O4", "space_group": "P-1", "property": "band gap", "method": {"name": "HSE06, without phonons or spin–orbit coupling, but for the values that name the coupling", "program": "dft", "known_error": ""}, "notes": ["Coordinates of k are in the reciprocal axes of the conventional cell."], "structure": {"cell": {"a": 6.743, "b": 8.01, "c": 10.67, "alpha": 86.38, "beta": 82.93, "gamma": 64.83}, "sites": [["C", "2i", 0.187, 0.36, 0.2967], ["C", "2i", 0.2145, 0.5135, 0.0918], ["C", "2i", 0.2156, 0.508, 0.2225], ["C", "2i", 0.2372, 0.6575, 0.8818], ["C", "2i", 0.2365, 0.6563, 0.0199], ["C", "2i", 0.243, 0.6482, 0.283], ["C", "2i", 0.2496, 0.8243, 0.679], ["C", "2i", 0.2548, 0.8156, 0.8096], ["C", "2i", 0.258, 0.7977, 0.0816], ["C", "2i", 0.2631, 0.7929, 0.2111], ["C", "2i", 0.2668, 0.9709, 0.6094], ["C", "2i", 0.2682, 0.9588, 0.0089], ["C", "2i", 0.2746, 0.9576, 0.8704], ["C", "2i", 0.2903, 0.11, 0.6698], ["C", "2i", 0.2928, 0.104, 0.7997], ["H", "2i", 0.1736, 0.2523, 0.2439], ["H", "2i", 0.1969, 0.4041, 0.046], ["H", "2i", 0.2326, 0.7151, 0.6331], ["H", "2i", 0.2184, 0.538, 0.4404], ["H", "2i", 0.2607, 0.978, 0.5081], ["H", "2i", 0.279, 0.9028, 0.2568], ["H", "2i", 0.3025, 0.2244, 0.615], ["H", "2i", 0.3043, 0.2144, 0.8474], ["O", "2i", 0.1794, 0.3519, 0.4129], ["O", "2i", 0.2256, 0.5313, 0.8279], ["O", "2i", 0.2472, 0.6457, 0.4072], ["O", "2i", 0.2642, 0.0904, 0.0637]], "relaxed_in": "r²SCAN+rVV10", "starting_structure": "a measured one from the Crystallography Open Database"}, "values": {"band_gap_eV": 2.34, "gap_type": "indirect", "valence_top_at": "zone-boundary point k = (0, 0.5, 0)", "conduction_bottom_at": "zone-boundary point k = (0.5, 0, 0)", "least_direct_gap_eV": 2.44, "least_direct_gap_at": "zone-boundary point k = (0.5, 0, 0)", "band_gap_with_spin_orbit_eV": 2.34}, "ground_state": {"method": "r²SCAN+rVV10", "program": "dft", "energy_above_hull_meV_per_atom": 247, "band_gap_eV": 1.68, "magnetic_order": "none"}, "notes_on_the_results": {"notes": ["Spin–orbit coupling doesn't change the gap in r²SCAN on this structure, and so is taken not to change HSE06's."]}, "run_times": {"this_property": ["HSE06 single point with band energies (54 atoms, 24 k-points, bands at 4 k-points): 25 s on 32 vCPUs (AMD EPYC).", "r²SCAN single point, 2 runs (54 atoms): 13 s (24 k-points) and 18 s (90 k-points) on 16 vCPUs.", "r²SCAN single point with band energies, 3 runs (54 atoms, 24 k-points): from 9 s (bands at 15 k-points) to 24 s (bands at 94 k-points) on 16 vCPUs (AMD EPYC), summing to 44 s.", "r²SCAN+SOC single point with band energies (54 atoms, 24 k-points, with a search for the band edges over many further k-points): 22 s on 16 vCPUs (AMD EPYC).", "Together these used 39 vCPU-minutes.", "Of these, the runs added for a study of the band edges with spin–orbit coupling (methods run: r²SCAN, r²SCAN+SOC) used 26 vCPU-minutes.", "A calculation may also rest on runs that weren't added for it."]}}